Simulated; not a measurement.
{"formula": "Sr3Pt2", "space_group": "R-3", "property": "Bader charges", "method": {"name": "r²SCAN, with Bader's analysis of the density", "program": "our DFT code", "known_error": "In our tests on over 100 crystals, our DFT code's and VASP's mean charges of an element differed by 0.01 e in the median, and by about 0.3 e at most, in perchlorates, where our DFT code's match a calculation with all the electrons."}, "notes": ["Sites are numbered by element in the order of the structure's list, and are given only where an element's atoms differ by 0.05 e or more.", "A Bader charge is not an oxidation state: in a salt it's usually smaller, and in an alloy it also counts how the atoms share the space.", "Our own script averages the atoms' charges, and gives any maximum of the density on a bond between two like atoms of a non-metal or metalloid to those atoms.", "Electrons between the atoms, as in an electride, count as an atom's unless the density has a maximum there.", "The values leave out spin–orbit coupling."], "structure": {"cell": {"a": 9.327, "c": 17.769}, "sites": [["Sr", "3a", 0, 0, 0], ["Sr", "6c", 0, 0, 0.2009], ["Sr", "18f", 0.014, 0.2663, 0.5936], ["Pt", "18f", 0.0213, 0.6068, 0.5654]], "relaxed_in": "r²SCAN", "starting_structure": "a calculated one from the Materials Project"}, "values": {"mean_charges_e": {"Sr": 1.23, "Pt": -1.83}, "charges_of_unlike_sites_e": {"Sr1": 1.28, "Sr2": 1.27, "Sr3": 1.21}, "mean_basin_volumes_Å3": {"Sr": 22.6, "Pt": 39.9}, "electrons_outside_the_atoms_per_formula_unit": 0.04}, "ground_state": {"method": "r²SCAN", "program": "our DFT code", "energy_above_hull_meV_per_atom": 0, "magnetic_order": "none"}, "notes_on_the_results": {"notes": ["The density has maxima away from the nuclei, whose 0.04 electrons per formula unit belong to no atom."]}, "run_times": {"this_property": ["Our DFT code, r²SCAN single point with Bader charges (15 atoms, 6×6×6 k-mesh): 19 s on 16 vCPUs (AMD EPYC)."]}}